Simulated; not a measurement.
{"formula": "Ta3SeBr6Cl", "space_group": "P3m1", "property": "effective masses", "method": {"name": "r²SCAN+rVV10 without spin–orbit coupling or phonons, as the bare bands' conductivity masses, averaged over each edge's carriers at 300 K", "program": "The DFT code and BoltzTraP2 26.3.1", "known_error": "We have no test on bands as narrow as its holes', whose masses depend strongly on the functional, and whose real carriers often hop as small polarons, while in our tests the electrons' masses of 12 semiconductors were 8% off HSE06's."}, "notes": ["A carrier's mass is the harmonic mean over directions.", "The distance to the next band is the least at one k-point, among the states within 0.1 eV of the edge."], "caution": "The crystal's structure or ground state is in some doubt; see the notes after the results.", "values": {"electron_mass_mₑ": 2.6, "electron_masses_by_direction_mₑ": {"in the ab plane": 6.6, "along c": 1.2}, "electron_density_of_states_mass_mₑ": 5.5, "effective_density_of_conduction_states_at_300_K_per_cm3": 3.3e+20, "conduction_bottom_at": "M", "distance_to_the_next_conduction_band_eV": 0.94, "hole_mass_mₑ": 7.9, "hole_masses_by_direction_mₑ": {"in the ab plane": 8.0, "along c": 7.7}, "hole_density_of_states_mass_mₑ": 10, "effective_density_of_valence_states_at_300_K_per_cm3": 8e+20, "valence_top_at": "M", "distance_to_the_next_valence_band_eV": 0.0}, "structure": {"cell": {"a": 7.043, "c": 6.476}, "sites": [["Ta", "3d", 0.1357, 0.8643, 0], ["Se", "1a", 0, 0, 0.2918], ["Br", "3d", 0.5018, 0.4982, 0.2216], ["Br", "3d", 0.83, 0.17, 0.7375], ["Cl", "1b", "1/3", "2/3", 0.8077]], "relaxed_in": "r²SCAN+rVV10", "starting_structure": "a calculated one, made by putting other elements into a structure from the Materials Project or the Crystallography Open Database and relaxing it with the learned potential PET-OMat"}, "ground_state": {"method": "r²SCAN+rVV10", "program": "dft", "energy_above_hull_meV_per_atom": 10, "magnetic_order": "none"}, "notes_on_the_results": {"notes": ["The remaining notes are on the crystal's structure and ground state.", "At its size, the gap in r²SCAN+rVV10 is typically 20 to 40% too narrow, by our tests, and can be under half the real one."]}, "run_times": {"this_property": ["r²SCAN+rVV10 single point with band energies (11 atoms, 5×5×5 k-mesh, bands at 27 k-points): 25 s on 4 vCPUs (Intel Xeon).", "r²SCAN+rVV10 single point with band energies, 4 runs (11 atoms, 5×5×5 k-mesh): from 7 s (bands at 165 k-points) to 32 s (bands at 320 k-points) on 16 vCPUs, summing to 61 s.", "BoltzTraP2, band interpolation and Boltzmann transport (11 atoms, 3 bands, 393 irreducible k-points): 2 s on 4 vCPUs (AMD EPYC).", "Together these used 18 vCPU-minutes."]}}